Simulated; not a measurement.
{"formula": "C19H14NOPS", "space_group": "P-1", "property": "orbital make-up of the electronic states", "method": {"name": "r²SCAN+rVV10, with Löwdin's projections of the states", "program": "our DFT code", "known_error": "In our tests on 61 crystals, our DFT code and VASP agreed within 0.05 eV on a centre and 1 point on a share nine times in ten, but another choice of orbitals often changes a share by 10 to 60% of itself, and typically moves a centre by 0.1 eV, or by 0.3 for an early metal's d and 0.7 for a metal's p."}, "notes": ["Our DFT code projects the states on free atoms' orbitals, made orthogonal by Löwdin's method, and our own script averages over energy, so counts and shares are approximate.", "A shell's centre is the mean energy of the middle 80% of its filled states, over all its element's atoms, and its marks are the means around their 10% and 90% points. Its count includes its share of the bonds, so a formally empty shell has one too.", "Energies are from the valence-band top, and states are counted down to −12 eV. A shell may have gaps between its marks, so its centre is a mean and needn't be a level. Weight in a distant band can pull a mark far out, and the centre too.", "The shares of the highest filled and the lowest empty state are means over any states that are degenerate with them. Those within 0.3 eV can differ, since a flatter band nearby can outweigh that state.", "The rest of the states lies in shells that aren't named, such as most elements' outer s, or in no orbital, as between the atoms.", "The remaining notes are on the crystal's structure and ground state.", "In a crystal of molecules, the gap in r²SCAN+rVV10 was typically 35 to 45% narrower than by G₀W₀ in our tests."], "caution": "Some of these results are doubtful; see the notes after them.", "values": {"filled_shells": {"C 2p": {"electrons_per_atom": 2.9, "centre_eV": -4.31, "lower_mark_eV": -9.1, "upper_mark_eV": -0.7}, "H 1s": {"electrons_per_atom": 0.7, "centre_eV": -5.38, "lower_mark_eV": -9.5, "upper_mark_eV": -2.7}, "P 3p": {"electrons_per_atom": 1.9, "centre_eV": -5.53, "lower_mark_eV": -10.0, "upper_mark_eV": -2.7}, "O 2p": {"electrons_per_atom": 5.0, "centre_eV": -2.14, "lower_mark_eV": -4.7, "upper_mark_eV": -0.9}, "N 2p": {"electrons_per_atom": 3.5, "centre_eV": -3.48, "lower_mark_eV": -8.5, "upper_mark_eV": -0.7}, "S 3p": {"electrons_per_atom": 3.8, "centre_eV": -3.21, "lower_mark_eV": -7.3, "upper_mark_eV": -0.4}}, "shares_within_0.3_eV_of_the_valence_band_top_percent": {"C 2p": 72, "S 3p": 20, "N 2p": 7, "O 2p": 1, "the rest": 1}, "shares_within_0.3_eV_of_the_conduction_band_bottom_percent": {"C 2p": 63, "N 2p": 15, "S 3p": 10, "P 3p": 2, "O 2p": 1, "the rest": 8}, "shares_of_the_highest_filled_state_percent": {"C 2p": 62, "S 3p": 28, "N 2p": 7, "O 2p": 2, "the rest": 1}, "shares_of_the_lowest_empty_state_percent": {"C 2p": 63, "N 2p": 14, "S 3p": 11, "P 3p": 3, "O 2p": 1, "H 1s": 1, "the rest": 8}}, "structure": {"cell": {"a": 8.192, "b": 10.285, "c": 10.414, "alpha": 110.66, "beta": 89.01, "gamma": 105.67}, "sites": [["C", "2i", 0.0406, 0.0657, 0.2577], ["C", "2i", 0.1255, 0.6774, 0.3045], ["C", "2i", 0.1255, 0.565, 0.3493], ["C", "2i", 0.1248, -0.0072, 0.151], ["C", "2i", 0.1333, 0.1815, 0.3715], ["C", "2i", 0.2076, 0.8203, 0.3871], ["C", "2i", 0.2061, 0.5945, 0.477], ["C", "2i", 0.2515, 0.388, 0.9909], ["C", "2i", 0.302, 0.2625, 0.9532], ["C", "2i", 0.2873, 0.4698, 0.9066], ["C", "2i", 0.2877, 0.8501, 0.5146], ["C", "2i", 0.2862, 0.7372, 0.5607], ["C", "2i", 0.3015, 0.0351, 0.1576], ["C", "2i", 0.3098, 0.2253, 0.3787], ["C", "2i", 0.3445, 0.6288, 0.7752], ["C", "2i", 0.3877, 0.2191, 0.8345], ["C", "2i", 0.3719, 0.4257, 0.7857], ["C", "2i", 0.3937, 0.1515, 0.2714], ["C", "2i", 0.4227, 0.299, 0.7501], ["H", "2i", 0.0971, 0.9659, 0.7493], ["H", "2i", 0.0609, 0.6549, 0.2057], ["H", "2i", 0.0534, 0.9038, 0.0616], ["H", "2i", 0.0614, 0.4537, 0.2859], ["H", "2i", 0.0672, 0.2374, 0.4548], ["H", "2i", 0.1885, 0.4224, 0.0841], ["H", "2i", 0.2074, 0.9079, 0.3524], ["H", "2i", 0.2058, 0.5066, 0.5114], ["H", "2i", 0.2764, 0.1966, 0.0167], ["H", "2i", 0.3491, 0.9616, 0.5797], ["H", "2i", 0.3668, 0.9803, 0.0731], ["H", "2i", 0.3814, 0.3174, 0.4661], ["H", "2i", 0.4265, 0.1211, 0.8114], ["H", "2i", 0.4903, 0.2675, 0.659], ["P", "2i", 0.3802, 0.7897, 0.7328], ["O", "2i", 0.3111, 0.8972, 0.8387], ["N", "2i", 0.4022, 0.5184, 0.7144], ["S", "2i", 0.247, 0.6319, 0.9269]], "relaxed_in": "r²SCAN+rVV10", "starting_structure": "a measured one from the Crystallography Open Database"}, "ground_state": {"method": "r²SCAN+rVV10", "program": "our DFT code", "energy_above_hull_meV_per_atom": 207, "magnetic_order": "none"}, "notes_on_the_results": {"notes": ["What a shell has below the lowest energy that is counted, as in the 2s bands of N, O and F, is left out, so its count can be short. That limit may run through a band here, so the marks and centres of P 3p may depend on it.", "The remaining notes are on the crystal's structure and ground state.", "Its volume ends 6% smaller than in the measured structure from which it began. The calculation leaves out thermal and zero-point expansion."]}, "run_times": {"this_property": ["Our DFT code, r²SCAN+rVV10 single point with density of states (74 atoms, 36 k-points, 252-point k-mesh for the density of states): 8.4 min on 16 vCPUs (Intel Xeon)."]}}